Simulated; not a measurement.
{"fragment": "Al", "formula": "Al", "face": "RuAl(110)", "about": "Part of a network of reactions for the thermal atomic layer deposition of RuAl on itself. The slab was cut from the crystal at rev-vdW-DF2's lattice (a = 2.993 Å), and is 6.3 Å thick, with its lowest 50% of atoms held and Al and Ru outermost. In rev-vdW-DF2 its surface energy is 42% above that of the lowest face that was tried, (100), at chemical potentials midway between those of the film's equilibria with its two neighbouring solids. In rev-vdW-DF2's tests of this slab with Cl, CO and an adatom, a finer k-mesh than the energies' moved an energy of adsorption by up to 0.007 eV (0.4%), a wider cell (where the site was the same) by 0.01 eV (0.6%), and more held layers by 0.05 eV (2.7%), where the percentages are of those energies' mean size. The clean slab has no moment in rev-vdW-DF2, but r²SCAN+rVV10 has a magnetic state that is 1 meV an atom lower, which isn't used.", "method": "Plane-wave PAW DFT. rev-vdW-DF2 made the structures and vibrations, from starts that learned potentials proposed, and r²SCAN+rVV10, optB88-vdW and RPBE are single points on those structures. optB88-vdW is close kin to rev-vdW-DF2, so their agreement shows little, and RPBE has no dispersion, so it binds large fragments too weakly. A star marks what is adsorbed. Each fragment is alone in its cell on a clean face, where a film that grows is crowded and rough. Energies are electronic, with no zero-point energy unless they say so. The slab is Al32Ru32, with its lowest 32 atoms held, in a cell of 1.01 nm² by 22.5 Å, with a dipole correction. Its k-mesh is 2×2 shifted for structures and 3×3 for energies, which are extrapolated from a Gaussian smearing of 0.2 eV. Each energy had a search for lower electronic states. rev-vdW-DF2's also tested for a magnet, and the other methods have spin only where it found one. Free molecules and solids were relaxed in rev-vdW-DF2 too, in cells and meshes of their own, and each method has one cutoff for them and the slab. Atoms count as bonded within 1.22 times the sum of their covalent radii plus 0.1 Å, and hollows of different stacking aren't told apart. Wavenumbers are with the slab held still, so by the reduced mass the stretch of a bond to one of its atoms is too low, by up to about half where that atom is much the lighter.", "search": "The learned potential PET-MAD relaxed 32 starts, which were made by docking it at random sites. Another learned potential relaxed 48 more starts. DFT relaxed 2 of the proposed structures.", "known_errors": ["Against 9 binding energies of H, O and small molecules on Ru, Rh and Ir, derived from measurements, the mean absolute error was 0.33 eV (29% of the mean size) in rev-vdW-DF2, 0.49 (43%) in r²SCAN+rVV10, 0.33 (29%) in optB88-vdW and 0.29 (25%) in RPBE. In rev-vdW-DF2, all of them were too strong. RPBE's error is mostly that of NH₃ and two alkanes, which it binds too weakly or not at all. In rev-vdW-DF2, 7 differences between them of over 0.2 eV (0.61 on average) were 25% off, and 100% had the right sign. So rev-vdW-DF2 missed our pass mark (0.2 eV and 25%, with differences under 50% off and 85% right in sign). Trends between faces are barely tested. No measured case had a halogen, a precursor or a large ligand, or was on Mo or a compound.", "A random 75 early fragments were searched again, about three times as hard and from another seed. In rev-vdW-DF2 that found a state over 0.1 eV lower (3% of a mean formation energy) in 6 of them, by at most 0.8 eV. The larger ones among them had had about 50 to 65 starts on PET-MAD, where later ones have 112."], "formation_energy_eV": {"reaction": "Al(solid) → Al*", "rev-vdW-DF2": -0.88, "r²SCAN+rVV10": -0.86, "optB88-vdW": -0.93, "RPBE": -0.63, "range": "0.30 eV, 36% of their mean size (0.07 eV without RPBE)", "signs": "agree"}, "in_rev-vdW-DF2": {"bonded": "Al to 2 Al and 2 Ru", "bonds_to_the_slab_Å": {"Al1–Ru(s)": [2.41, 2.41], "Al1–Al(s)": [2.84, 2.84]}, "bader_charge_e": 0.94, "work_function_eV": {"clean": 4.91, "with_it": 4.69}, "d_band_centre_of_the_bonded_atoms_when_clean_eV": -0.83, "largest_move_of_a_slab_atom_Å": 0.08, "wavenumbers_cm-1": "146 208 296", "poses_and_their_eV_above_it_on_the_structures_mesh": [["Al to 2 Al and 2 Ru", 0.0], ["Al to 2 Al and 2 Ru", 0.87]], "structure_Å": "Al1 0.00 0.00 1.85; Al(s) -1.73 1.22 -0.04; Al(s) 1.73 -1.22 -0.04; Ru(s) -0.90 -1.27 0.01; Ru(s) 0.90 1.27 0.01"}, "run_times": ["a search for a fragment's poses with the learned potential PET-MAD (65 atoms): 92 s on 16 vCPUs (Intel Xeon).", "relaxations with a learned potential, and not DFT (65 atoms): 4 s on one shared H100.", "rev-vdW-DF2 relaxation of a slab, 3 runs (64 to 65 atoms): 22 to 26 s each on 16 vCPUs (AMD EPYC, Intel Xeon).", "rev-vdW-DF2 single point on a slab, with a search for lower electronic states, 3 runs (64 to 65 atoms): 40 to 566 s each on 16 vCPUs (Intel Xeon).", "r²SCAN+rVV10 single point on a slab, with a search for lower electronic states, 2 runs (64 to 65 atoms): 60 to 153 s each on 16 vCPUs (AMD EPYC, Intel Xeon).", "optB88-vdW single point on a slab, with a search for lower electronic states, 2 runs (64 to 65 atoms): 61 to 140 s each on 16 vCPUs (Intel Xeon).", "RPBE single point on a slab, with a search for lower electronic states, 2 runs (64 to 65 atoms): 21 to 22 s each on 16 vCPUs (AMD EPYC, Intel Xeon).", "rev-vdW-DF2 force constants of an adsorbate by finite differences in the DFT code (65 atoms): 67 s on 16 vCPUs (AMD EPYC)."]}